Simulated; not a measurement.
{"formula": "Ba2GdInTe5", "space_group": "Cmc2_1", "property": "relaxed structure and ground state", "method": {"name": "vdW-DF3-opt2", "program": "VASP 6.6.1", "in_general": "The crystal is relaxed with density functional theory in VASP, a plane-wave PAW code, using vdW-DF3-opt2, a nonlocal van der Waals functional, with spin. DFT starts from a learned potential's guess (PET-MAD or PET-OMat) where that lies near the starting structure, and from the starting structure too where the guess goes far. A few collinear magnetic orders are tried wherever a moment survives, and the relaxation keeps the starting symmetry unless such an order lowers it. All this is at 0 K, for perfectly ordered crystals, without zero-point energy, spin–orbit coupling or a Hubbard U. VASP gives the energies, forces and stresses, and our own optimiser moves the atoms and the cell, with the stress corrected for the finite cutoff.", "caveats": ["Spin–orbit coupling, which is left out, may narrow or close this gap. In our tests on 257 tellurides, pooled over methods from PBE and r²SCAN to hybrids and G₀W₀, it took 0.2 eV off the gap in the median, and up to 0.6."]}, "caution": "Some of these results are doubtful; see the notes after them.", "structure": {"cell": {"a": 4.557, "b": 20.147, "c": 14.069}, "sites": [["Ba", "4a", 0, 0.119, 0], ["Ba", "4a", 0, 0.1302, 0.3667], ["Gd", "4a", 0, 0.2083, 0.6666], ["In", "4a", 0, 0.4451, 0.247], ["Te", "4a", 0, 0.0479, 0.6263], ["Te", "4a", 0, 0.2926, 0.0205], ["Te", "4a", 0, 0.3099, 0.3221], ["Te", "4a", 0, 0.3578, 0.6814], ["Te", "4a", 0, 0.4951, 0.9234]], "relaxed_in": "vdW-DF3-opt2", "starting_structure": "a measured one from the Crystallography Open Database", "before_relaxation": {"space_group": "Cmc2_1", "cell": {"a": 4.501, "b": 20.064, "c": 14.078}, "sites": [["Ba", "4a", 0, 0.1191, 0], ["Ba", "4a", 0, 0.1308, 0.3674], ["Gd", "4a", 0, 0.2091, 0.6648], ["In", "4a", 0, 0.4442, 0.2483], ["Te", "4a", 0, 0.0499, 0.631], ["Te", "4a", 0, 0.292, 0.0218], ["Te", "4a", 0, 0.3097, 0.3166], ["Te", "4a", 0, 0.3562, 0.6818], ["Te", "4a", 0, 0.4959, 0.9207]]}}, "values": {"volume_Å3_per_atom": 35.88, "density_g_per_cm3": 6.09, "formation_energy_eV_per_atom": -1.341, "band_gap_eV": 0.57, "least_direct_gap_eV": 0.57, "magnetic_order": "antiferromagnetic", "net_spin_moment_μB_per_formula_unit": 0.0, "largest_atomic_spin_moment_μB": 6.9}, "measured": ["The calculation began from the structure of COD 4330903 (Yin et al., Inorganic Chemistry, 2012, doi:10.1021/ic301655e)."], "notes_on_the_results": {"notes": ["Relaxed Ba₂GdInTe₅: space group Cmc2_1, 18 atoms in the primitive cell, 35.88 Å³ per atom, 6.09 g/cm³", "Neighbours: Ba1 and Ba2 have 8 Te at 3.45 to 4.01 Å. Gd has 6 Te at 3.02 to 3.28 Å [GdTe₆ octahedron, angles 83 to 96°]. In has 4 Te (1 at 2.76, 2 at 2.85 and 1 at 2.92 Å) [InTe₄, with angles of 95, 105, 106 and 121°]. Te1 has 2 In at 2.85 Å (106° apart), 1 Gd at 3.28 Å and 2 Ba at 3.80 and 4.01 Å. Te2 has 2 Gd at 3.07 Å (96° apart) and 3 Ba at 3.51 Å. Te3 has 1 In at 2.92 Å, 2 Gd at 3.18 Å and 3 Ba (2 at 3.67 and 1 at 3.68 Å). Te4 has 1 Gd at 3.02 Å and 4 Ba (2 at 3.45 and 2 at 3.47 Å). Te5 has 1 In at 2.76 Å and 4 Ba (2 at 3.49 and 2 at 3.55 Å).", "Formation energy: −1.341 eV per atom, from bcc Ba (space group Im-3m), hcp Gd (space group P6_3/mmc, antiferromagnetic in vdW-DF3-opt2, unlike the real metal), tetragonal In (space group I4/mmm) and trigonal Te (space group P3_121).", "Magnetism: undecided, since the lowest states are too close to rank with confidence. One has a net moment of 7.0 μB per formula unit, and the results here are for another, which is antiferromagnetic, with no net moment. Spins are parallel out to 4.56 Å, and opposed in all of the Gd–Gd pairs at 7.58 Å and in none at 9.11 Å. The spins form alternating (001) layers, 7.0 Å apart. The moments within atomic spheres, whose radii are about 0.4 of each atom's shortest bond and so grow with it, are Gd ±6.90 μB.", "This is the lowest state found from seven collinear starts. On the structure relaxed from parallel spins, rougher runs with fewer k-points give the states these energies in meV per Gd, by the share of Gd–Gd pairs that are opposed: all at 4.56 Å, half at 7.57 Å and half at 10.33 Å, −3.3; none at 4.56 Å, half at 7.57 Å and all at 10.33 Å, −0.5; none at 4.56 Å, all at 7.57 Å and all at 10.33 Å, −0.4; this order (none at 4.56 Å, all at 7.57 Å and none at 10.33 Å), −0.3; parallel, 0. With each relaxed and with the full k-points, this state lies 0.3 meV per Gd below parallel spins. The order that is lowest in the list has no final run to set against this one, so the pattern of the opposed spins is in doubt. The gap depends on the order: in vdW-DF3-opt2 and on the same k-points, the other state, with a net moment of 7.0 μB per formula unit, has a gap that is 0.07 eV narrower. The list leaves out further states, from −0.3 up.", "Band gap (vdW-DF3-opt2): 0.57 eV, direct, at Γ. Spin–orbit coupling, which is left out, may narrow or close this gap. In our tests on 257 tellurides, pooled over methods from PBE and r²SCAN to hybrids and G₀W₀, it took 0.2 eV off the gap in the median, and up to 0.6."], "on_the_method": {"caveats": ["The order that is lowest in the list has no final run to set against this one, so the pattern of the opposed spins is in doubt."]}}, "run_times": {"this_calculation": ["The learned potential PET-OMat, first guess at the structure, which DFT may not use (18 atoms): 18 s on 4 vCPUs (AMD EPYC).", "VASP, vdW-DF3-opt2 single point, 11 runs (spin-polarised): from 2.4 min (18 atoms, 24 k-points, light settings) to 82 min (36 atoms, 12 k-points, light settings) on 32 vCPUs, summing to 5.2 h.", "The learned potential PET-OMat, finite-difference Hessian to precondition DFT's relaxation, 6 runs: from 10 s (18 atoms) to 19 s (36 atoms) on 4 vCPUs (AMD EPYC), summing to 81 s.", "VASP, vdW-DF3-opt2 relaxation, 6 runs (spin-polarised): from 17 min (18 atoms, 20 k-points, 4 steps) to 5.1 h (36 atoms, 20 k-points, 3 steps) on 32 vCPUs (AMD EPYC), summing to 11 h.", "VASP, vdW-DF3-opt2 single point with band energies (18 atoms, 40 k-points, bands at 82 k-points, spin-polarised): 35 min on 32 vCPUs (AMD EPYC).", "Together these used 553 vCPU-hours."]}}